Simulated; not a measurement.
{"material": "amorphous Hf₀.₆Al₀.₄O₁.₈ on GaSb", "family": "amorphous insulators on silicon, germanium and other cubic channels", "design": {"channel": "GaSb", "host": "Hf", "guest": "Al", "share": 0.4, "nitrogen": 0}, "what": "one periodic stack of amorphous Hf₀.₆Al₀.₄O₁.₈ and GaSb(001), with two interfaces", "formula": "Al24Ga48Hf36O120Sb40", "method": "A stack is periodic, with two abrupt interfaces on GaSb(001), and has no native oxide, interlayer, hydrogen or fixed charge. Both of the channel's faces end in Ga. The insulator has just enough extra anions to take the electrons of the faces' cut bonds. The insulator was melted and quenched between the faces by the learned potential PET-MAD, with every mass set to 25 u, under restraints that keep the channel whole, its back bonds free of anions, the anions apart and the film unpolarised. Then r²SCAN relaxed it for up to about eight steps at one k-point, with the channel's inner planes held, and lined up the two sides by the potentials at their atoms. The insulator's edges are medians over 6 cells of the glass alone, which PET-MAD quenched and r²SCAN relaxed. They are from PBE0 with 1/ε∞ of exact exchange, in one snapshot of PET-MAD's zero-point and 300 K vibrations. The channel's edges are HSE06's at r²SCAN's lattice, with the valence edge raised as spin–orbit coupling raises r²SCAN's. The code is our DFT code, but for the channel's lattice and spin–orbit shift and the glass's ε∞, which are VASP's.", "check_against_measurements": {"summary": "This method failed its check, against internal photoemission from one group on 12 channels and photoemission from seven groups on silicon. Between channels, a change in the insulator's conduction edge over the channel's valence edge was 0.68 eV off (root mean square), where 0.5 was allowed and predicting no change gives 0.70. A change of insulator was 0.69 eV off for electrons, against 0.64, and 0.87 for holes, against 0.92. Without silica, both were about twice as far off as predicting no change. Against internal photoemission, the conduction edges of insulators other than silica lay 0.5 eV too low on silicon, on average, and 0.5 eV too high on germanium. Barriers for holes were 0.7 eV too high on average, and Al₂O₃'s and HfO₂'s on silicon 0.9 to 2.3 eV too high. Nine of the alloy channels weren't compared, SiGe among them. The channel's gap, which the barrier for electrons subtracts, is unchecked, as are the density, the permittivity and the bonds.", "properties": {}}, "caveats": ["The potential feels no long-range field, and it sets where the ions near the interface end up, and so the interface's dipole. Melting eight pairs again in r²SCAN moved their mean barriers by up to 0.7 eV, and the standard errors leave that out.", "A stack has a gap if r²SCAN gives it over 0.3 eV at its one k-point. The others are averaged in, and the mean is unsound if they are the majority.", "By our own rule, a cell is partly crystallised if its cations' strongest Bragg peak is over half a perfect crystal's. Glassy ones have 0.15 to 0.4 of it, and some lie between.", "The hybrid's gaps of these glasses can miss those of real films by about 2 eV either way. Silica's is 9.9 eV against a measured 8.9 (Afanas'ev and Stesmans, 2000)."], "this_stack": {"electron_barrier_ev": 2.067, "hole_barrier_ev": 3.997, "r2scan_gap_at_one_k_point_ev": 1.078}, "mean_of_all_stacks": {"electron_barrier_ev": 2.454, "hole_barrier_ev": 3.611, "percent_with_a_gap": 90.0}, "partly_crystallised": false, "strongest_bragg_peak_of_the_cations": 0.158, "mean_atom_of_the_channel_faces": {"bonds_to_insulator_anions": 2.188, "bonds_to_insulator_cations": 0.25, "bonds_along_the_face": 0.0, "share_with_under_four_bonds": 0.0}, "largest_force_left_ev_angstrom": 0.047, "quench_ps": 13.8, "structure_from_learned_potential": {"lattice_angstrom": [[12.272, 0.0, 0.0], [0.0, 12.272, 0.0], [0.0, 0.0, 32.561]], "sites_fractional": [["Ga", 0.9984, 0.0345, 0.4796], ["Ga", 0.2808, 0.304, 0.4725], ["Ga", 0.0252, 0.534, 0.4799], ["Ga", 0.2433, 0.7428, 0.4705], ["Ga", 0.5096, 0.012, 0.4669], ["Ga", 0.6946, 0.2179, 0.4738], ["Ga", 0.4994, 0.5102, 0.4828], ["Ga", 0.7161, 0.7146, 0.4759], ["Sb", 0.1256, 0.3905, 0.4253], ["Sb", 0.3725, 0.1376, 0.4266], ["Sb", 0.1234, 0.892, 0.4299], ["Sb", 0.385, 0.629, 0.4267], ["Sb", 0.6124, 0.3782, 0.428], ["Sb", 0.8657, 0.1338, 0.4278], ["Sb", 0.628, 0.8698, 0.4258], ["Sb", 0.8754, 0.6236, 0.429], ["Ga", 0.0013, 0.2544, 0.3797], ["Ga", 0.2502, 0.0031, 0.3793], ["Ga", 0.0016, 0.7558, 0.3812], ["Ga", 0.2549, 0.5043, 0.3779], ["Ga", 0.4999, 0.2532, 0.3774], ["Ga", 0.7548, 0.0002, 0.3788], ["Ga", 0.502, 0.7517, 0.3771], ["Ga", 0.7502, 0.4964, 0.3803], ["Sb", 0.125, 0.125, 0.3298], ["Sb", 0.375, 0.375, 0.3298], ["Sb", 0.125, 0.625, 0.3298], ["Sb", 0.375, 0.875, 0.3298], ["Sb", 0.625, 0.125, 0.3298], ["Sb", 0.875, 0.375, 0.3298], ["Sb", 0.625, 0.625, 0.3298], ["Sb", 0.875, 0.875, 0.3298], ["Ga", 0.0, 0.0, 0.2827], ["Ga", 0.25, 0.25, 0.2827], ["Ga", 0.0, 0.5, 0.2827], ["Ga", 0.25, 0.75, 0.2827], ["Ga", 0.5, 0.0, 0.2827], ["Ga", 0.75, 0.25, 0.2827], ["Ga", 0.5, 0.5, 0.2827], ["Ga", 0.75, 0.75, 0.2827], ["Sb", 0.125, 0.375, 0.2356], ["Sb", 0.375, 0.125, 0.2356], ["Sb", 0.125, 0.875, 0.2356], ["Sb", 0.375, 0.625, 0.2356], ["Sb", 0.625, 0.375, 0.2356], ["Sb", 0.875, 0.125, 0.2356], ["Sb", 0.625, 0.875, 0.2356], ["Sb", 0.875, 0.625, 0.2356], ["Ga", 0.0, 0.25, 0.1884], ["Ga", 0.25, 0.0, 0.1884], ["Ga", 0.0, 0.75, 0.1884], ["Ga", 0.25, 0.5, 0.1884], ["Ga", 0.5, 0.25, 0.1884], ["Ga", 0.75, 0.0, 0.1884], ["Ga", 0.5, 0.75, 0.1884], ["Ga", 0.75, 0.5, 0.1884], ["Sb", 0.125, 0.125, 0.1413], ["Sb", 0.375, 0.375, 0.1413], ["Sb", 0.125, 0.625, 0.1413], ["Sb", 0.375, 0.875, 0.1413], ["Sb", 0.625, 0.125, 0.1413], ["Sb", 0.875, 0.375, 0.1413], ["Sb", 0.625, 0.625, 0.1413], ["Sb", 0.875, 0.875, 0.1413], ["Ga", 0.0066, 0.9955, 0.0927], ["Ga", 0.2483, 0.2534, 0.0934], ["Ga", 0.0084, 0.4948, 0.0953], ["Ga", 0.238, 0.7644, 0.0952], ["Ga", 0.5001, 0.0029, 0.0923], ["Ga", 0.7487, 0.2496, 0.0957], ["Ga", 0.4922, 0.5055, 0.0953], ["Ga", 0.7554, 0.75, 0.0945], ["Sb", 0.1291, 0.3807, 0.0437], ["Sb", 0.3779, 0.1404, 0.0461], ["Sb", 0.1102, 0.864, 0.0424], ["Sb", 0.3586, 0.6298, 0.0516], ["Sb", 0.6284, 0.3861, 0.0524], ["Sb", 0.8725, 0.124, 0.0479], ["Sb", 0.6337, 0.8722, 0.048], ["Sb", 0.9014, 0.6353, 0.051], ["Ga", 0.9621, 0.2839, 0.0071], ["Ga", 0.2658, 0.9821, 0.0101], ["Ga", 0.9897, 0.6637, 0.9768], ["Ga", 0.2336, 0.5313, 0.9956], ["Ga", 0.5364, 0.2471, 0.0041], ["Ga", 0.729, 0.0202, 0.0008], ["Ga", 0.4794, 0.7635, 0.0106], ["Ga", 0.773, 0.5024, 0.0138], ["O", 0.6874, 0.7415, 0.9061], ["O", 0.1433, 0.636, 0.4894], ["O", 0.6032, 0.3147, 0.8355], ["O", 0.2751, 0.9683, 0.5795], ["O", 0.1912, 0.9921, 0.7335], ["Hf", 0.9074, 0.6662, 0.646], ["O", 0.3831, 0.3295, 0.7458], ["O", 0.3979, 0.6006, 0.8837], ["Al", 0.7298, 0.1101, 0.6976], ["O", 0.09, 0.1782, 0.6021], ["O", 0.7838, 0.1532, 0.5856], ["O", 0.2295, 0.3119, 0.5296], ["O", 0.4705, 0.6508, 0.7217], ["O", 0.6279, 0.8665, 0.6498], ["O", 0.8692, 0.6673, 0.708], ["O", 0.9713, 0.2649, 0.9494], ["Al", 0.9075, 0.4035, 0.9362], ["O", 0.382, 0.4066, 0.4926], ["Hf", 0.5312, 0.693, 0.8969], ["O", 0.9931, 0.8131, 0.6565], ["O", 0.5598, 0.2306, 0.7664], ["O", 0.9807, 0.2617, 0.7854], ["Al", 0.6225, 0.1797, 0.8136], ["O", 0.9647, 0.6795, 0.7843], ["Hf", 0.9321, 0.9489, 0.6826], ["Hf", 0.0213, 0.5915, 0.7322], ["O", 0.1072, 0.7512, 0.7233], ["O", 0.3624, 0.2785, 0.8324], ["O", 0.0384, 0.6217, 0.6023], ["Al", 0.3575, 0.1387, 0.8323], ["O", 0.7226, 0.5904, 0.9735], ["O", 0.2269, 0.5778, 0.5704], ["Hf", 0.142, 0.9945, 0.6109], ["Al", 0.2153, 0.0281, 0.8995], ["O", 0.8452, 0.5316, 0.6214], ["O", 0.0313, 0.7279, 0.8823], ["O", 0.2399, 0.0943, 0.6533], ["Al", 0.1146, 0.8793, 0.7486], ["O", 0.5678, 0.2667, 0.9482], ["Hf", 0.9731, 0.3827, 0.835], ["O", 0.3265, 0.5035, 0.6848], ["Hf", 0.4811, 0.368, 0.7934], ["O", 0.0102, 0.4143, 0.8962], ["Al", 0.7165, 0.5815, 0.5422], ["O", 0.5113, 0.0253, 0.9232], ["Hf", 0.4885, 0.9508, 0.8494], ["O", 0.3903, 0.8905, 0.0015], ["O", 0.1289, 0.5999, 0.9594], ["Hf", 0.6475, 0.0977, 0.5596], ["O", 0.9797, 0.0383, 0.8147], ["Hf", 0.8541, 0.0078, 0.7801], ["Al", 0.6985, 0.4854, 0.6307], ["O", 0.1859, 0.8928, 0.657], ["O", 0.9601, 0.256, 0.6722], ["O", 0.7467, 0.0984, 0.8169], ["O", 0.4913, 0.7574, 0.9535], ["O", 0.2704, 0.9981, 0.9492], ["O", 0.7933, 0.4614, 0.548], ["Hf", 0.7759, 0.045, 0.8835], ["O", 0.922, 0.3018, 0.5781], ["O", 0.6383, 0.2068, 0.6784], ["Hf", 0.0744, 0.1655, 0.8252], ["O", 0.2301, 0.678, 0.6502], ["O", 0.61, 0.539, 0.8975], ["Hf", 0.0909, 0.5565, 0.8976], ["O", 0.5392, 0.9584, 0.5838], ["Al", 0.661, 0.885, 0.7029], ["O", 0.9681, 0.803, 0.9591], ["O", 0.6421, 0.0169, 0.7211], ["O", 0.036, 0.0667, 0.6657], ["O", 0.1317, 0.1442, 0.8882], ["Hf", 0.3135, 0.4503, 0.5503], ["O", 0.8432, 0.4511, 0.8092], ["O", 0.9191, 0.4582, 0.7318], ["O", 0.873, 0.4022, 0.9904], ["O", 0.0525, 0.5921, 0.6731], ["O", 0.6101, 0.1145, 0.9957], ["Hf", 0.3856, 0.8716, 0.5538], ["O", 0.5793, 0.4962, 0.7731], ["O", 0.4278, 0.8316, 0.8861], ["Al", 0.5079, 0.6142, 0.5848], ["O", 0.6525, 0.5995, 0.5916], ["O", 0.229, 0.1226, 0.8041], ["O", 0.9327, 0.049, 0.9127], ["O", 0.8201, 0.6537, 0.8574], ["O", 0.4646, 0.0484, 0.6693], ["Al", 0.2632, 0.3789, 0.8428], ["O", 0.3367, 0.0383, 0.8703], ["Al", 0.5118, 0.9479, 0.6366], ["Al", 0.7928, 0.7542, 0.7452], ["O", 0.1824, 0.8255, 0.7939], ["Hf", 0.1286, 0.2133, 0.6644], ["Hf", 0.9082, 0.2869, 0.7311], ["O", 0.3292, 0.8249, 0.7231], ["O", 0.6773, 0.1769, 0.8924], ["O", 0.5009, 0.1071, 0.8288], ["O", 0.6115, 0.0948, 0.4962], ["Hf", 0.2476, 0.4016, 0.7225], ["Hf", 0.7343, 0.7936, 0.8469], ["O", 0.4566, 0.5338, 0.5443], ["Hf", 0.953, 0.4889, 0.5715], ["O", 0.7433, 0.9426, 0.5646], ["O", 0.4181, 0.908, 0.7992], ["O", 0.3887, 0.6907, 0.7963], ["O", 0.3452, 0.4891, 0.9643], ["Al", 0.127, 0.763, 0.6693], ["O", 0.3664, 0.096, 0.7323], ["O", 0.1493, 0.5032, 0.7509], ["Hf", 0.6111, 0.3586, 0.8965], ["O", 0.0497, 0.1449, 0.5131], ["Hf", 0.3187, 0.9711, 0.6875], ["O", 0.2322, 0.4522, 0.8892], ["O", 0.8525, 0.8921, 0.8717], ["O", 0.8016, 0.8497, 0.7906], ["Hf", 0.7463, 0.4834, 0.7395], ["O", 0.9313, 0.5664, 0.9346], ["Hf", 0.9147, 0.1561, 0.62], ["O", 0.8178, 0.0563, 0.659], ["Al", 0.8675, 0.5915, 0.8131], ["Al", 0.3632, 0.479, 0.9128], ["Al", 0.5925, 0.2862, 0.6332], ["O", 0.9824, 0.9355, 0.7422], ["O", 0.4452, 0.6047, 0.6325], ["O", 0.9303, 0.9263, 0.5086], ["O", 0.1354, 0.331, 0.8276], ["Al", 0.2366, 0.1197, 0.7502], ["O", 0.9652, 0.0062, 0.5968], ["O", 0.7572, 0.324, 0.7392], ["O", 0.5822, 0.7282, 0.8336], ["O", 0.8223, 0.7734, 0.6085], ["O", 0.0142, 0.4113, 0.5171], ["O", 0.4316, 0.9366, 0.5048], ["O", 0.9499, 0.2313, 0.8631], ["O", 0.071, 0.8366, 0.5735], ["O", 0.5096, 0.7545, 0.5705], ["O", 0.9747, 0.6156, 0.5307], ["O", 0.2042, 0.6355, 0.849], ["O", 0.7543, 0.6325, 0.7765], ["Hf", 0.3804, 0.7001, 0.6759], ["Al", 0.9998, 0.1751, 0.9097], ["Al", 0.3375, 0.6044, 0.8344], ["O", 0.7001, 0.5122, 0.6849], ["Al", 0.3297, 0.815, 0.7775], ["O", 0.7784, 0.416, 0.9109], ["O", 0.3231, 0.4214, 0.6095], ["Hf", 0.4137, 0.9122, 0.9402], ["O", 0.1747, 0.2329, 0.7262], ["O", 0.7465, 0.7276, 0.534], ["Hf", 0.6665, 0.815, 0.5866], ["O", 0.8431, 0.1213, 0.734], ["O", 0.5568, 0.4312, 0.6268], ["O", 0.7277, 0.0229, 0.9427], ["O", 0.3472, 0.4726, 0.8136], ["O", 0.8032, 0.871, 0.7091], ["O", 0.4065, 0.8523, 0.649], ["O", 0.6512, 0.9393, 0.8604], ["Hf", 0.9859, 0.8805, 0.9079], ["Hf", 0.5535, 0.6626, 0.7717], ["O", 0.5622, 0.1889, 0.5952], ["O", 0.6345, 0.5858, 0.4968], ["O", 0.1305, 0.9207, 0.8892], ["O", 0.4524, 0.3032, 0.6681], ["O", 0.0159, 0.5502, 0.8382], ["Al", 0.4254, 0.445, 0.6482], ["Al", 0.6107, 0.1239, 0.9389], ["Hf", 0.0844, 0.7168, 0.8262], ["Hf", 0.1749, 0.5176, 0.6309], ["Hf", 0.0733, 0.2741, 0.5468], ["Al", 0.7787, 0.3141, 0.5675], ["O", 0.0936, 0.4153, 0.5929], ["O", 0.7269, 0.3439, 0.6172], ["O", 0.2692, 0.7739, 0.5276], ["O", 0.7032, 0.2537, 0.5281], ["Hf", 0.489, 0.1911, 0.7095], ["O", 0.456, 0.3868, 0.8945], ["Hf", 0.1193, 0.6917, 0.5499], ["O", 0.6417, 0.7749, 0.738], ["Hf", 0.7611, 0.5897, 0.9159], ["Hf", 0.9084, 0.883, 0.5641], ["O", 0.164, 0.3765, 0.6691]]}, "structure_after_r2scan": {"lattice_angstrom": [[12.272, 0.0, 0.0], [0.0, 12.272, 0.0], [0.0, 0.0, 32.561]], "sites_fractional": [["Ga", 0.9923, 0.0212, 0.4751], ["Ga", 0.2747, 0.2946, 0.468], ["Ga", 0.0176, 0.5235, 0.4753], ["Ga", 0.2374, 0.7358, 0.4678], ["Ga", 0.501, 0.0018, 0.463], ["Ga", 0.6882, 0.2072, 0.4699], ["Ga", 0.4943, 0.502, 0.4788], ["Ga", 0.7118, 0.7088, 0.4729], ["Sb", 0.1225, 0.3859, 0.4225], ["Sb", 0.3683, 0.1325, 0.4244], ["Sb", 0.1218, 0.887, 0.4285], ["Sb", 0.3815, 0.6266, 0.4254], ["Sb", 0.6106, 0.3719, 0.4265], ["Sb", 0.861, 0.1291, 0.4263], ["Sb", 0.6257, 0.8645, 0.4241], ["Sb", 0.8699, 0.6203, 0.4269], ["Ga", 0.997, 0.2503, 0.3785], ["Ga", 0.2471, 0.9997, 0.3778], ["Ga", 0.9984, 0.7533, 0.3803], ["Ga", 0.2539, 0.5028, 0.3768], ["Ga", 0.4969, 0.25, 0.3762], ["Ga", 0.7516, 0.997, 0.3775], ["Ga", 0.4993, 0.7487, 0.3759], ["Ga", 0.7468, 0.4935, 0.3791], ["Sb", 0.125, 0.125, 0.3298], ["Sb", 0.375, 0.375, 0.3298], ["Sb", 0.125, 0.625, 0.3298], ["Sb", 0.375, 0.875, 0.3298], ["Sb", 0.625, 0.125, 0.3298], ["Sb", 0.875, 0.375, 0.3298], ["Sb", 0.625, 0.625, 0.3298], ["Sb", 0.875, 0.875, 0.3298], ["Ga", 0.0, 0.0, 0.2827], ["Ga", 0.25, 0.25, 0.2827], ["Ga", 0.0, 0.5, 0.2827], ["Ga", 0.25, 0.75, 0.2827], ["Ga", 0.5, 0.0, 0.2827], ["Ga", 0.75, 0.25, 0.2827], ["Ga", 0.5, 0.5, 0.2827], ["Ga", 0.75, 0.75, 0.2827], ["Sb", 0.125, 0.375, 0.2356], ["Sb", 0.375, 0.125, 0.2356], ["Sb", 0.125, 0.875, 0.2356], ["Sb", 0.375, 0.625, 0.2356], ["Sb", 0.625, 0.375, 0.2356], ["Sb", 0.875, 0.125, 0.2356], ["Sb", 0.625, 0.875, 0.2356], ["Sb", 0.875, 0.625, 0.2356], ["Ga", 0.0, 0.25, 0.1884], ["Ga", 0.25, 0.0, 0.1884], ["Ga", 0.0, 0.75, 0.1884], ["Ga", 0.25, 0.5, 0.1884], ["Ga", 0.5, 0.25, 0.1884], ["Ga", 0.75, 0.0, 0.1884], ["Ga", 0.5, 0.75, 0.1884], ["Ga", 0.75, 0.5, 0.1884], ["Sb", 0.125, 0.125, 0.1413], ["Sb", 0.375, 0.375, 0.1413], ["Sb", 0.125, 0.625, 0.1413], ["Sb", 0.375, 0.875, 0.1413], ["Sb", 0.625, 0.125, 0.1413], ["Sb", 0.875, 0.375, 0.1413], ["Sb", 0.625, 0.625, 0.1413], ["Sb", 0.875, 0.875, 0.1413], ["Ga", 0.0078, 0.9936, 0.0923], ["Ga", 0.2506, 0.2499, 0.0922], ["Ga", 0.0105, 0.4922, 0.0942], ["Ga", 0.2416, 0.7592, 0.0942], ["Ga", 0.5003, 0.0005, 0.0916], ["Ga", 0.7503, 0.2467, 0.0947], ["Ga", 0.4942, 0.5019, 0.0944], ["Ga", 0.758, 0.7474, 0.0934], ["Sb", 0.1262, 0.3726, 0.0413], ["Sb", 0.3759, 0.1321, 0.0428], ["Sb", 0.1075, 0.8566, 0.0416], ["Sb", 0.3558, 0.6199, 0.0489], ["Sb", 0.6261, 0.3781, 0.0497], ["Sb", 0.8686, 0.1147, 0.0457], ["Sb", 0.6298, 0.8642, 0.046], ["Sb", 0.9002, 0.6275, 0.0481], ["Ga", 0.9593, 0.2723, 0.0043], ["Ga", 0.2637, 0.9711, 0.0071], ["Ga", 0.9842, 0.6467, 0.9727], ["Ga", 0.2314, 0.5187, 0.9919], ["Ga", 0.5348, 0.2367, 0.0013], ["Ga", 0.7241, 0.0093, 0.9979], ["Ga", 0.4769, 0.7533, 0.0081], ["Ga", 0.7725, 0.4914, 0.0111], ["O", 0.6802, 0.7228, 0.9015], ["O", 0.1332, 0.6309, 0.4846], ["O", 0.5953, 0.2965, 0.8308], ["O", 0.2648, 0.9579, 0.5735], ["O", 0.1809, 0.974, 0.7277], ["Hf", 0.9002, 0.6529, 0.6407], ["O", 0.3775, 0.3112, 0.7408], ["O", 0.3919, 0.5833, 0.878], ["Al", 0.722, 0.0966, 0.6932], ["O", 0.0822, 0.1647, 0.5968], ["O", 0.7725, 0.141, 0.5817], ["O", 0.2223, 0.3008, 0.525], ["O", 0.4657, 0.6358, 0.7157], ["O", 0.6187, 0.853, 0.646], ["O", 0.8645, 0.6566, 0.7024], ["O", 0.9631, 0.2471, 0.9461], ["Al", 0.901, 0.3852, 0.9325], ["O", 0.374, 0.3988, 0.4871], ["Hf", 0.5235, 0.676, 0.8942], ["O", 0.9861, 0.8012, 0.6512], ["O", 0.5514, 0.2121, 0.7623], ["O", 0.9738, 0.2451, 0.7814], ["Al", 0.6142, 0.1608, 0.8098], ["O", 0.9582, 0.6592, 0.7792], ["Hf", 0.9222, 0.9345, 0.6787], ["Hf", 0.013, 0.5736, 0.7261], ["O", 0.0997, 0.7325, 0.7165], ["O", 0.3525, 0.2582, 0.8273], ["O", 0.029, 0.6104, 0.5971], ["Al", 0.3488, 0.1183, 0.827], ["O", 0.7213, 0.5751, 0.9693], ["O", 0.2155, 0.559, 0.5643], ["Hf", 0.1299, 0.9771, 0.6042], ["Al", 0.2075, 0.0074, 0.8946], ["O", 0.835, 0.5197, 0.6165], ["O", 0.0221, 0.7096, 0.8773], ["O", 0.2314, 0.0775, 0.6481], ["Al", 0.107, 0.8589, 0.743], ["O", 0.5637, 0.2546, 0.9443], ["Hf", 0.9642, 0.3643, 0.8315], ["O", 0.3204, 0.4881, 0.6809], ["Hf", 0.4721, 0.3485, 0.7898], ["O", 0.0042, 0.3962, 0.8927], ["Al", 0.7105, 0.571, 0.5383], ["O", 0.5023, 0.0128, 0.9206], ["Hf", 0.4796, 0.9294, 0.8436], ["O", 0.3877, 0.88, 0.998], ["O", 0.1237, 0.5837, 0.9547], ["Hf", 0.637, 0.0873, 0.5552], ["O", 0.9714, 0.0218, 0.8089], ["Hf", 0.8447, 0.9887, 0.7753], ["Al", 0.6902, 0.4717, 0.6273], ["O", 0.18, 0.8761, 0.6499], ["O", 0.9536, 0.2382, 0.6679], ["O", 0.7376, 0.0788, 0.8118], ["O", 0.4849, 0.7419, 0.9504], ["O", 0.2614, 0.9784, 0.9443], ["O", 0.785, 0.4486, 0.5428], ["Hf", 0.7662, 0.0253, 0.8801], ["O", 0.9128, 0.2871, 0.5727], ["O", 0.6296, 0.1924, 0.6738], ["Hf", 0.066, 0.1472, 0.8217], ["O", 0.22, 0.6608, 0.6446], ["O", 0.6019, 0.5202, 0.8951], ["Hf", 0.0831, 0.5391, 0.8938], ["O", 0.5294, 0.947, 0.5796], ["Al", 0.6504, 0.8712, 0.6995], ["O", 0.9637, 0.7853, 0.9542], ["O", 0.6325, 0.0044, 0.7166], ["O", 0.0275, 0.0475, 0.6587], ["O", 0.1235, 0.1243, 0.8842], ["Hf", 0.3089, 0.4365, 0.5457], ["O", 0.8347, 0.4319, 0.8037], ["O", 0.9099, 0.4407, 0.7269], ["O", 0.8709, 0.3901, 0.9867], ["O", 0.0419, 0.5687, 0.6672], ["O", 0.6079, 0.105, 0.9916], ["Hf", 0.3791, 0.8619, 0.5499], ["O", 0.5701, 0.4773, 0.7686], ["O", 0.4224, 0.8154, 0.8827], ["Al", 0.5007, 0.6033, 0.5799], ["O", 0.6442, 0.5847, 0.5874], ["O", 0.2191, 0.1039, 0.7991], ["O", 0.9248, 0.0305, 0.9081], ["O", 0.8101, 0.6335, 0.8517], ["O", 0.455, 0.0327, 0.6646], ["Al", 0.2552, 0.3599, 0.8389], ["O", 0.3276, 0.0172, 0.8644], ["Al", 0.5027, 0.9327, 0.6322], ["Al", 0.7844, 0.7369, 0.7402], ["O", 0.1749, 0.8041, 0.7878], ["Hf", 0.1214, 0.1957, 0.6588], ["Hf", 0.9041, 0.2702, 0.7267], ["O", 0.3191, 0.8069, 0.7175], ["O", 0.6675, 0.1584, 0.8873], ["O", 0.4921, 0.0869, 0.8237], ["O", 0.603, 0.0848, 0.4919], ["Hf", 0.241, 0.383, 0.7177], ["Hf", 0.726, 0.7746, 0.8426], ["O", 0.4513, 0.521, 0.5398], ["Hf", 0.9439, 0.4758, 0.5666], ["O", 0.7332, 0.9309, 0.5595], ["O", 0.4102, 0.8868, 0.7933], ["O", 0.3799, 0.6697, 0.7902], ["O", 0.3415, 0.4789, 0.9593], ["Al", 0.1197, 0.7498, 0.6631], ["O", 0.356, 0.0796, 0.7274], ["O", 0.1409, 0.4849, 0.7447], ["Hf", 0.6031, 0.3419, 0.8923], ["O", 0.0433, 0.132, 0.5087], ["Hf", 0.3087, 0.9558, 0.6818], ["O", 0.2258, 0.4352, 0.8849], ["O", 0.8444, 0.8732, 0.8672], ["O", 0.7942, 0.8296, 0.7861], ["Hf", 0.7353, 0.4599, 0.7366], ["O", 0.9256, 0.5506, 0.93], ["Hf", 0.9056, 0.1412, 0.6146], ["O", 0.8087, 0.0425, 0.6541], ["Al", 0.8605, 0.5722, 0.8079], ["Al", 0.3569, 0.4626, 0.908], ["Al", 0.5832, 0.2725, 0.6294], ["O", 0.9748, 0.9144, 0.7374], ["O", 0.4347, 0.5928, 0.6266], ["O", 0.9186, 0.9127, 0.5025], ["O", 0.1267, 0.3133, 0.8241], ["Al", 0.2258, 0.1011, 0.7453], ["O", 0.9542, 0.9956, 0.5888], ["O", 0.7518, 0.3007, 0.7337], ["O", 0.5732, 0.7111, 0.8289], ["O", 0.8129, 0.7628, 0.6053], ["O", 0.0058, 0.3987, 0.5125], ["O", 0.4221, 0.9233, 0.5], ["O", 0.9424, 0.2131, 0.8596], ["O", 0.0617, 0.8257, 0.5679], ["O", 0.5047, 0.7427, 0.5654], ["O", 0.9674, 0.6021, 0.526], ["O", 0.1962, 0.6168, 0.8436], ["O", 0.7479, 0.6129, 0.7703], ["Hf", 0.3708, 0.6838, 0.6709], ["Al", 0.992, 0.1568, 0.9064], ["Al", 0.3294, 0.5856, 0.8293], ["O", 0.695, 0.4949, 0.6818], ["Al", 0.3208, 0.7943, 0.7718], ["O", 0.7735, 0.398, 0.9058], ["O", 0.316, 0.4073, 0.6049], ["Hf", 0.4074, 0.8977, 0.9369], ["O", 0.1653, 0.2149, 0.7212], ["O", 0.7437, 0.7179, 0.5312], ["Hf", 0.6593, 0.8038, 0.5829], ["O", 0.8391, 0.1008, 0.7287], ["O", 0.5491, 0.4181, 0.6254], ["O", 0.7202, 0.0076, 0.9389], ["O", 0.3379, 0.4532, 0.8089], ["O", 0.7925, 0.8583, 0.7054], ["O", 0.3972, 0.8367, 0.6433], ["O", 0.6422, 0.9203, 0.8557], ["Hf", 0.9787, 0.8625, 0.9032], ["Hf", 0.5452, 0.6445, 0.7666], ["O", 0.5514, 0.179, 0.5903], ["O", 0.6288, 0.5812, 0.493], ["O", 0.1217, 0.9018, 0.8824], ["O", 0.4417, 0.2851, 0.6633], ["O", 0.0075, 0.5306, 0.8339], ["Al", 0.416, 0.4281, 0.6442], ["Al", 0.6035, 0.11, 0.9352], ["Hf", 0.076, 0.6979, 0.8217], ["Hf", 0.166, 0.5002, 0.6259], ["Hf", 0.0658, 0.2614, 0.5418], ["Al", 0.7696, 0.3012, 0.5632], ["O", 0.0812, 0.4004, 0.5894], ["O", 0.7175, 0.3315, 0.6126], ["O", 0.2637, 0.7599, 0.5256], ["O", 0.6931, 0.2422, 0.5242], ["Hf", 0.4797, 0.1743, 0.7053], ["O", 0.4474, 0.3688, 0.8885], ["Hf", 0.1124, 0.6789, 0.5453], ["O", 0.6335, 0.7595, 0.734], ["Hf", 0.7551, 0.5714, 0.9117], ["Hf", 0.8973, 0.8696, 0.5579], ["O", 0.1621, 0.3574, 0.6637]]}, "definitions": "The barrier for holes is the channel's valence edge less the insulator's, and that for electrons is the insulator's conduction edge less the channel's. By our own rule, the glass's valence edge passes over one filled level for every 20 anions, which in oxides usually puts it 0.2 to 0.7 eV under the highest, and with nitrogen can put it further. Its conduction edge passes over up to as many empty levels that are spread over fewer than ten atoms.", "run_times": ["r²SCAN and HSE06 on the channel's crystal in our DFT code (8 atoms): 64 s on 16 vCPUs (AMD EPYC).", "melt, quench and vibrations of the glass with PET-MAD, 6 runs (112 atoms): 1,629 to 2,533 s each on 4 vCPUs (AMD EPYC).", "r²SCAN relaxation of the glass in our DFT code, 6 runs (112 atoms): 223 to 724 s each on 16 vCPUs (AMD EPYC, Intel Xeon).", "levels of the glass in our DFT code, once with HSE06 and twice with dielectric-dependent PBE0, 6 runs (112 atoms): 414 to 774 s each on 16 vCPUs (AMD EPYC, Intel Xeon).", "melt and quench of the insulator on the channel with PET-MAD, 10 runs (268 atoms): 626 to 1,908 s each on 16 vCPUs (AMD EPYC, Intel Xeon).", "r²SCAN relaxation of the stack in our DFT code, 10 runs (268 atoms): 408 to 962 s each on 16 vCPUs (AMD EPYC, Intel Xeon)."]}